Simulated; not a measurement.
{"formula": "BaPt5Ge2", "space_group": "Immm", "property": "plasma frequency and Fermi velocity", "method": {"name": "r²SCAN", "program": "The DFT code and BoltzTraP2 26.3.1", "known_error": "In our tests on 28 metals, its plasma frequencies missed the measured ones by 13% in the median and were mostly too high, most of all in the magnets Fe and FeSn, at 1.7 and 2.6 times the measured."}, "notes": ["BoltzTraP2 interpolated the bands from 645 irreducible k-points. The sums over the Fermi surface are at 300 K, without spin–orbit coupling. The plasma frequency is Drude's, unscreened. All electrons are taken to have one mean free path λ, which isn't calculated. Correlations that make electrons heavier are left out."], "structure": {"cell": {"a": 4.049, "b": 7.23, "c": 10.042}, "sites": [["Ba", "2a", 0, 0, 0], ["Pt", "2d", 0.5, 0, 0.5], ["Pt", "8l", 0, 0.1921, 0.3487], ["Ge", "4j", 0.5, 0, 0.2558]], "relaxed_in": "r²SCAN", "starting_structure": "a calculated one from the Open Quantum Materials Database"}, "values": {"plasma_frequency_eV": 3.79, "rms_fermi_velocity_1e5_m_per_s": 5.53, "resistivity_times_mean_free_path_1e-16_ohm_m2": 20.2, "lowest_plasma_frequency_eV": 2.87, "highest_plasma_frequency_eV": 4.61, "resistivity_times_mean_free_path_along_best_axis_1e-16_ohm_m2": 14.0, "resistivity_times_mean_free_path_along_worst_axis_1e-16_ohm_m2": 34.4}, "ground_state": {"method": "r²SCAN", "program": "dft", "energy_above_hull_meV_per_atom": 29, "magnetic_order": "none"}, "notes_on_the_results": {"notes": ["The plasma frequency is 4.61 eV along b, 3.68 along a and 2.87 along c, with a root mean square of 3.79. On their own k-mesh, these sums have 0.33 states per eV and atom at the Fermi level.", "The resistivity times λ is 14.0 × 10⁻¹⁶ Ω m² along b, 20.7 along a and 34.4 along c, with a harmonic mean of 20.2."]}, "run_times": {"this_property": ["r²SCAN single point with band energies (8 atoms, 288 k-points, bands at 98 k-points): 22 s on 4 vCPUs (AMD EPYC).", "r²SCAN single point with band energies, 4 runs (8 atoms, 288 k-points): from 14 s (bands at 320 k-points) to 18 s (bands at 645 k-points) on 16 vCPUs (AMD EPYC), summing to 63 s.", "BoltzTraP2, band interpolation and Boltzmann transport, 3 runs (8 atoms, 5 bands): from 7 s (98 irreducible k-points) to 9 s (645 irreducible k-points) on 4 vCPUs (AMD EPYC), summing to 23 s.", "Together these used 20 vCPU-minutes."]}}